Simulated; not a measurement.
{"formula": "NbSeBr", "space_group": "R3m", "property": "a calculation that gave no result", "of": {"calculation": "magnetocrystalline anisotropy", "settings": {"functional": "r2SCAN", "self-consistent": false}}, "method": {"name": "magnetocrystalline anisotropy, for the crystal as relaxed in r²SCAN", "program": "dft"}, "notes": ["The remaining notes are on the crystal's structure and ground state.", "r²SCAN can choose the wrong magnetic order, or give one to a crystal that really has none."], "caution": "The crystal's structure or ground state is in some doubt; see the notes after the results.", "structure": {"cell": {"a": 7.547, "c": 17.775}, "sites": [["Nb", "3a", 0, 0, 0], ["Nb", "9b", 0.1395, 0.8605, 0.8749], ["Se", "3a", 0, 0, 0.7753], ["Se", "9b", 0.1515, 0.8485, 0.6146], ["Br", "3a", 0, 0, 0.2792], ["Br", "9b", 0.1565, 0.8435, 0.1153]], "relaxed_in": "r²SCAN", "starting_structure": "a calculated one from the Materials Project"}, "ground_state": {"method": "r²SCAN", "program": "dft", "energy_above_hull_meV_per_atom": 4, "magnetic_order": "ferromagnetic", "kind_of_order_is_decided_in_this_method": false}, "notes_on_the_results": {"notes": ["The anisotropy is not settled, since the spins' response to spin–orbit coupling could not be solved in second variation. Self-consistent runs, which don't need that response, weren't made.", "The remaining notes are on the crystal's structure and ground state.", "The crystal's relaxation began in space group F-43m with 12 atoms in the primitive cell, and didn't keep that symmetry.", "The magnetic order is undecided, since the lowest states are too close to rank with confidence.", "Without a U, the gap in r²SCAN of a compound with moments on an open d shell can be several times too narrow."]}, "run_times": {"this_calculation": ["r²SCAN single point with force-theorem magnetic anisotropy, stopped by an error (12 atoms, 4×4×4 k-mesh, spin-polarised): 75 s on 16 vCPUs (Intel Xeon).", "r²SCAN single point (12 atoms, 4×4×4 k-mesh, spin-polarised): 60 s on 4 vCPUs (Intel Xeon).", "pymatgen, Ewald sums of magnetic dipoles: 1 s on 4 vCPUs (AMD EPYC).", "Together these used 24 vCPU-minutes."]}}